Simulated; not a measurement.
{"formula": "CuMn3Fe8O16", "space_group": "R3m", "property": "plasma frequency and Fermi velocity", "method": {"name": "r²SCAN+U (U = 1.7 eV on Mn and 2.5 eV on Fe)", "program": "The DFT code and BoltzTraP2 26.3.1", "known_error": "In our tests on 28 metals, its plasma frequencies missed the measured ones by 13% in the median and were mostly too high, most of all in the magnets Fe and FeSn, at 1.7 and 2.6 times the measured."}, "notes": ["BoltzTraP2 interpolated the bands from 213 irreducible k-points. The sums over the Fermi surface are at 300 K, without spin–orbit coupling. The plasma frequency is Drude's, unscreened. All electrons are taken to have one mean free path λ, which isn't calculated. Correlations that make electrons heavier are left out.", "These figures depend on the U, and this method can leave a real Mott insulator metallic.", "These are the figures of the magnetic order that is given, and can change much with that order.", "The remaining notes are on the crystal's structure and ground state.", "r²SCAN binds monovalent Cu in oxides too weakly against divalent Cu and the metal, by about 0.1 eV for each Cu atom in our test against measurement. So it makes Cu₂O unstable against CuO and Cu, though the real one is stable.", "r²SCAN+U can choose the wrong magnetic order, or give one to a crystal that really has none."], "caution": "Some of these results are doubtful; see the notes after them.", "values": {"plasma_frequency_eV": 0.56, "rms_fermi_velocity_1e5_m_per_s": 0.98, "resistivity_times_mean_free_path_1e-16_ohm_m2": 178, "lowest_plasma_frequency_eV": 0.07, "highest_plasma_frequency_eV": 0.69, "resistivity_times_mean_free_path_along_best_axis_1e-16_ohm_m2": 120, "resistivity_times_mean_free_path_along_worst_axis_1e-16_ohm_m2": null, "spin_polarisation_of_current_percent": 98}, "structure": {"cell": {"a": 6.008, "c": 29.526}, "sites": [["Cu", "3a", 0, 0, 0.0005], ["Mn", "3a", 0, 0, 0.125], ["Mn", "3a", 0, 0, 0.4997], ["Mn", "3a", 0, 0, 0.6254], ["Fe", "3a", 0, 0, 0.3124], ["Fe", "3a", 0, 0, 0.8128], ["Fe", "9b", 0.1663, 0.8337, 0.8963], ["Fe", "9b", 0.1672, 0.8328, 0.3956], ["O", "3a", 0, 0, 0.1933], ["O", "3a", 0, 0, 0.4315], ["O", "3a", 0, 0, 0.6932], ["O", "3a", 0, 0, 0.9325], ["O", "9b", 0.1517, 0.8483, 0.2692], ["O", "9b", 0.1516, 0.8484, 0.7689], ["O", "9b", 0.1795, 0.8205, 0.0222], ["O", "9b", 0.1814, 0.8186, 0.5229]], "relaxed_in": "r²SCAN+U (U = 1.7 eV on Mn and 2.5 eV on Fe)", "starting_structure": "a calculated one from the Materials Project"}, "ground_state": {"method": "r²SCAN+U", "program": "dft", "energy_above_hull_meV_per_atom": 31, "magnetic_order": "ferrimagnetic"}, "notes_on_the_results": {"notes": ["The plasma frequency is 0.69 eV in the ab plane and 0.07 along c, with a root mean square of 0.56.", "The resistivity times λ is 120 × 10⁻¹⁶ Ω m² in the ab plane and 9000 along c, with a harmonic mean of 178. A product of over 999 isn't given as a value, since it is only rough, and the k-mesh's noise can make it far too low.", "The mean plasma frequency is 0.56 eV for the majority spin and 0.05 eV for the minority spin, which add in squares. In these sums the two spins have 0.14 and 0.00 states per eV and atom. With one relaxation time, the current's spin polarisation is 98%, in favour of the majority spin.", "A plasma frequency under 0.2 eV may be mostly the k-mesh's noise.", "The remaining notes are on the crystal's structure and ground state.", "The ground state's Fermi level lies about 0.2 eV below a gap of about 0.8 eV, with 1 hole between them for every 28 atoms.", "The crystal comes out as a metal with its U, which suits insulators: a U favours moments, and an order of charges or orbitals that would open a gap can be missed."]}, "run_times": {"this_property": ["r²SCAN+U single point with band energies, 7 runs (28 atoms, 256 k-points, spin-polarised): from 51 s (bands at 35 k-points) to 2.6 min (bands at 160 k-points) on 16 vCPUs (AMD EPYC), summing to 14 min.", "BoltzTraP2, band interpolation and Boltzmann transport, 3 runs (28 atoms, 8 bands): from 2 s (98 irreducible k-points) to 3 s (35 irreducible k-points) on 4 vCPUs (AMD EPYC), summing to 7 s.", "Together these used 3.8 vCPU-hours."]}}